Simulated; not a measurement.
{"formula": "Ba2RuF8", "space_group": "C2/m", "property": "band gap", "method": {"name": "HSE06, without phonons or spin–orbit coupling", "program": "dft", "known_error": "In our one test on a magnet of a 4d or 5d metal HSE06's gap was about 2 eV wider than the measured one, and in 44 magnetic insulators of 3d metals it missed by 0.7 eV on average."}, "notes": ["Whether the gap is direct is judged in the zone of the magnetic cell, which is twice as large as the crystal's primitive cell and folds its bands.", "Excitations within a partly filled d shell can absorb light far below this gap.", "The remaining notes are on the crystal's structure and ground state.", "r²SCAN can choose the wrong magnetic order, or give one to a crystal that really has none."], "caution": "The crystal's structure or ground state is in some doubt; see the notes after the results.", "values": {"band_gap_eV": 2.84, "gap_type": "direct", "least_direct_gap_eV": 2.84}, "structure": {"cell": {"a": 10.683, "b": 7.989, "c": 4.94, "beta": 110.08}, "sites": [["Ba", "4i", 0.3356, 0, 0.6385], ["Ru", "2a", 0, 0, 0], ["F", "4i", 0.1071, 0, 0.7702], ["F", "4i", 0.4097, 0, 0.1922], ["F", "8j", 0.1191, 0.1691, 0.2455]], "relaxed_in": "r²SCAN", "starting_structure": "a calculated one from the Alexandria database"}, "ground_state": {"method": "r²SCAN", "program": "dft", "energy_above_hull_meV_per_atom": 36, "band_gap_eV": 0.97, "magnetic_order": "antiferromagnetic", "kind_of_order_is_decided_in_this_method": false}, "notes_on_the_results": {"notes": ["The remaining notes are on the crystal's structure and ground state.", "The magnetic order is undecided, since the lowest states are too close to rank with confidence.", "The gap depends on the order: in r²SCAN and on the same k-points, another state, with a net moment of 2.0 μB per formula unit, has a gap that is 0.07 eV narrower.", "The ground state leaves out spin–orbit coupling, which is strong on Ru, and can change or remove the moments, and with them the order and any gap."]}, "run_times": {"this_property": ["HSE06 single point with band energies (22 atoms, 18 k-points, bands at 6 k-points, spin-polarised): 85 s on 16 vCPUs (AMD EPYC)."]}}